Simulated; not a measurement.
{"formula": "La3SbO3", "space_group": "C2/m", "property": "point defect", "of": {"defect": "interstitial O"}, "method": {"name": "HSE06 supercell at one k-point, with the atoms held where r²SCAN left them after a search in PBEsol, and corrected for its size", "program": "VASP 6.6.1, with our DFT code for the band gap and the permittivities, and pydefect 0.10.1 for the correction"}, "notes": ["Charges from 0 to −2 were calculated, in a supercell of 70 atoms whose images lie 12.4 Å apart. There, at one mean-value k-point, away from Γ, VASP relaxed nine defect structures with PBEsol, and then, with r²SCAN, the best at each charge that the defect held. A relaxation stops, often at its first step in the second functional, once it is predicted to gain under 4 meV more in the first or 8 meV in the second, and that gain is counted. One that runs out of steps may have up to 50 meV left. The size correction (after Kumagai and Oba) uses a static permittivity of 23 to 31 by axis.", "Only its likeliest places were calculated, so a lower one may have been missed. Only the nearest neighbours are listed, so longer bonds may be left out.", "A shallow level's depth isn't the hybrid's own, since the model takes its mass and permittivity from the study in r²SCAN."], "caution": "Some of these results are doubtful; see the notes after them.", "values": {"host_band_gap_eV": 1.3, "stable_charges": [0, -1, -2], "further_charges_may_be_stable": true, "transition_levels": [{"charges": "0/-1", "above_valence_band_eV": 0.0, "below_conduction_band_eV": 1.3, "kind": "shallow acceptor"}, {"charges": "-1/-2", "above_valence_band_eV": 0.03, "below_conduction_band_eV": 1.27, "kind": "shallow acceptor"}]}, "structure": {"cell": {"a": 13.893, "b": 4.123, "c": 12.379, "beta": 118.66}, "sites": [["La", "4i", 0.1192, 0, 0.4442], ["La", "4i", 0.1279, 0, 0.8989], ["La", "4i", 0.3462, 0, 0.7933], ["Sb", "4i", 0.377, 0, 0.317], ["O", "4i", 0.064, 0, 0.2024], ["O", "4i", 0.3104, 0, 0.589], ["O", "4i", 0.3392, 0, 0.9883]], "relaxed_in": "r²SCAN", "starting_structure": "a measured one from the Crystallography Open Database"}, "ground_state": {"method": "r²SCAN", "program": "our DFT code", "energy_above_hull_meV_per_atom": 0, "magnetic_order": "none"}, "notes_on_the_results": {"notes": ["VASP then ran HSE06 on two of the defect's structures and on the perfect cell, with the atoms held. Those are the states that were stable in r²SCAN or might become so, and the hybrid hasn't tested any other charge. The valence-band top is the perfect cell's highest level, moved by r²SCAN's step from its k-point to the true top, and the gap of 1.3 eV is HSE06's by our DFT code. These values leave out spin–orbit coupling, which narrows the ground state's gap by 0.03 eV.", "As the Fermi level rises through the gap, the defect's charge goes from 0 to −1, then −2. (0/−1) is shallow: no deeper state of its hole was found, and a hydrogen-like model with a calculated band mass of 0.39 free-electron masses binds it by under 0.01 eV. (−1/−2) is shallow: no deeper state of its hole was found, and a hydrogen-like model with a calculated band mass of 0.39 free-electron masses binds it by roughly 0.029 eV. No positive state was found to be stable in the gap.", "Counting from the valence-band top, the study from r²SCAN's energies, in the same gap, has (0/−1) shallow, under 0.01 eV from the valence-band top by a hydrogen-like model; (−1/−2) shallow, about 0.029 eV from the valence-band top by a hydrogen-like model.", "At a charge of −2, it has 4 La at 2.46 to 2.51 Å and 4 O at 2.74 to 2.79 Å.", "In HSE06 some of the charge is in a band at a charge of −1, so that state is left out.", "Much of the conduction-band bottom lies on La, whose 4f levels r²SCAN misplaces, so the defect's levels are less sure than usual. No run was made at a positive charge, since the search stops where PBEsol shows no level of the defect's own for more holes, so such a state isn't ruled out.", "These further numbers aren't settled. A state at a charge of −1 isn't counted, since some of the charge is in a band. If it is counted, then by HSE06's own states, at −1 and −2, (−1/−2) lies 0.20 eV above the valence-band top. The energy of so spread a hole depends on the cell. At its one k-point, the perfect crystal's highest filled level lies 0.04 eV below the valence-band top, and the hole gains up to 0.08 eV by exchange with itself.", "The remaining notes are on the crystal's structure and ground state.", "At its size, the gap in r²SCAN is typically 20 to 40% too narrow, by our tests, and can be under half the real one."], "on_the_method": {"known_error": "This sort of defect wasn't checked systematically, but donors' levels deeper than 0.1 eV were 0.3 eV from measured ones on average, and anion vacancies' 0.5 eV."}}, "run_times": {"this_property": ["Our DFT code, HSE06 single point with band energies (14 atoms, 54 k-points, bands at 4 k-points): 6.5 min on 16 vCPUs (AMD EPYC).", "Our DFT code, r²SCAN single point with band energies (14 atoms, 100 k-points, bands at 4 k-points): 23 s on 4 vCPUs (AMD EPYC).", "Our DFT code, r²SCAN DFPT Γ-point phonons, permittivity and Born charges with their ground state (14 atoms, 80 k-points, 405-point k-mesh for the density and further k-points of its own for the field's response): 3.0 min on 16 vCPUs (AMD EPYC).", "pydefect, finite-size charge corrections, 8 runs: 2 to 3 s each on 4 vCPUs, summing to 19 s.", "Its runs, timed or not, include those on the perfect crystal, and the semilocal search for the defect's structures."]}}